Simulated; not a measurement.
{"material": "amorphous Hf₅₄Sc₂₅La₂₁ oxide", "nominal_atomic_percent": {"Hf": 19.49, "La": 7.58, "O": 63.9, "Sc": 9.03}, "how_its_cells_were_made": "The learned potential PET-MAD-S 1.6 cooled 6 melts of about 97 atoms (starting temperature 4200 to 4400 K) at 91 to 280 K/ps, with its pressure corrected to DFT's, to 45% of their starting temperature, and then to 300 K in a few ps. VASP, in r²SCAN+rVV10 without spin, then relaxed each glass's atoms and volume at 0 K. Springs kept the hot anions from pairing. So fast a quench leaves more disorder than a real glass has, and the composition may really crystallise or unmix.", "cell": "Number 4 of 6. One cell's values scatter about the glass's.", "atoms_in_the_cell": {"Hf": 19, "La": 7, "O": 62, "Sc": 9}, "structure": {"method": "A learned potential's quench, last relaxed in r²SCAN+rVV10 by our DFT code.", "cubic_cell_side_angstrom": 10.838, "positions_angstrom": {"Hf": [[0.41, 10.26, 0.42], [3.45, 9.31, 9.3], [9.99, 4.92, 3.08], [0.06, 9.05, 8.16], [5.64, 7.15, 5.29], [7.44, 7.0, 2.55], [3.87, 7.72, 1.57], [4.13, 3.28, 10.14], [8.3, 6.78, 8.22], [6.55, 9.31, 10.77], [5.05, 0.87, 7.54], [0.07, 3.98, 6.68], [10.2, 0.15, 5.58], [2.27, 6.12, 9.08], [2.96, 8.91, 6.02], [7.15, 4.02, 7.13], [9.89, 4.27, 9.97], [5.65, 6.13, 10.02], [1.76, 4.5, 1.08]], "La": [[2.4, 5.91, 4.02], [5.27, 10.18, 3.57], [6.99, 2.14, 0.77], [1.52, 1.34, 8.18], [2.69, 1.87, 4.17], [8.54, 1.06, 8.53], [3.68, 4.08, 6.81]], "O": [[0.92, 6.0, 10.56], [10.66, 0.07, 9.29], [4.18, 5.31, 8.81], [4.3, 7.82, 3.49], [1.54, 5.28, 7.42], [4.97, 1.54, 10.65], [2.2, 8.76, 1.7], [8.81, 5.82, 1.59], [8.31, 0.14, 4.8], [5.8, 5.13, 6.13], [7.26, 7.52, 6.58], [5.27, 9.91, 9.19], [3.78, 4.06, 4.46], [0.56, 6.07, 2.27], [8.39, 3.05, 9.89], [6.87, 5.42, 8.6], [3.78, 7.43, 10.16], [6.12, 5.95, 3.67], [0.1, 5.23, 4.99], [9.04, 4.82, 7.33], [6.84, 0.16, 7.16], [2.08, 8.15, 8.12], [0.38, 0.72, 3.98], [8.92, 6.44, 4.0], [5.65, 4.35, 0.05], [7.22, 3.1, 5.38], [9.33, 6.2, 9.85], [3.36, 10.38, 7.54], [7.58, 0.04, 10.36], [1.43, 7.93, 4.86], [10.09, 7.42, 7.28], [2.97, 2.79, 0.91], [3.72, 6.92, 5.97], [1.28, 3.61, 2.95], [0.09, 3.27, 8.63], [7.05, 8.48, 4.05], [4.3, 1.15, 2.73], [7.03, 7.78, 9.51], [10.51, 8.98, 1.84], [10.06, 9.17, 4.41], [10.0, 1.93, 6.54], [4.8, 9.63, 1.07], [10.66, 3.63, 0.85], [0.95, 10.19, 6.69], [7.9, 8.68, 1.45], [2.34, 10.64, 10.19], [4.5, 1.6, 5.82], [9.44, 2.96, 3.3], [7.25, 0.46, 2.52], [9.21, 9.86, 7.19], [3.18, 5.8, 1.72], [5.88, 7.08, 1.02], [0.07, 8.53, 10.1], [3.63, 2.26, 8.42], [6.67, 3.13, 2.79], [2.32, 4.23, 9.93], [9.79, 0.58, 1.3], [1.68, 2.83, 6.25], [2.84, 10.16, 4.46], [6.2, 2.59, 8.07], [5.11, 9.14, 5.82], [1.55, 0.56, 1.75]], "Sc": [[0.06, 1.97, 2.25], [3.5, 0.75, 1.0], [1.19, 9.48, 3.35], [7.45, 9.51, 6.05], [10.27, 7.32, 5.22], [5.78, 4.09, 4.2], [8.82, 9.99, 2.7], [7.85, 1.96, 3.92], [10.36, 7.14, 0.71]]}}, "density": {"method": "The volume that VASP's r²SCAN+rVV10 gave after the learned potential's quench.", "known_error": "It was 4% from the measured density (root mean square) in 45 oxide glasses and dense films.", "g_per_cm3": 7.51}, "thermal_conductivity": {"method": "Calculated by the harmonic theory of Allen and Feldman, in r²SCAN+rVV10 without spin, by our plane-wave PAW DFT code. That relaxed the cell's atoms again at its volume, to 0.003 eV/Å, and found its force constants by perturbation theory, at 500 eV and Γ. They were interpolated to 4×4×4 wavevectors, with the long-ranged forces of the Born charges. A mode's diffusivity sums its couplings to the others by the heat flux, and we gave that sum's delta function a Gaussian's standard deviation of 1.1 meV, which is four spacings of the lower half of the modes. The modes have Bose–Einstein statistics, and the structure is frozen at every temperature. Anharmonicity, the long free paths of sound waves, any electrons' heat and a film's interfaces are left out.", "known_error": "It usually reads low, and it failed its check on films. For about 55 bulk oxide glasses at room temperature, it gave a median 0.8 of the measured value, and 0.65 to 1.1 for eight in ten. About a quarter of those were measured as diffusivities, which we multiplied by our own heat capacities. For 19 oxide and nitride films the median was 0.8 too, but that range was 0.5 to 1.6, and it predicted the changes between one laboratory's films no better than assuming none. In–Zn and In–Ga–Zn oxides read 0.45 to 0.75, and no oxide of Hf or Zr could be checked. Other temperatures are nearly unchecked, and the cold values can be much lower still, as Si₃N₄'s was at 100 K.", "at_300_k_w_per_m_k": 0.853, "along_x_y_and_z_at_300_k_w_per_m_k": [0.888, 0.854, 0.816], "by_temperature_w_per_m_k": {"100 K": 0.434, "150 K": 0.594, "200 K": 0.712, "250 K": 0.795, "300 K": 0.853, "400 K": 0.924, "500 K": 0.963, "600 K": 0.986}}, "dielectric_response": {"method": "Perturbation theory in r²SCAN+rVV10 by our DFT code, on a shifted 2×2×2 mesh, with the ions' part from the harmonic modes at Γ. One soft mode can dominate that part in a cell.", "known_error": "These weren't themselves checked against measurements. In 356 oxide cells both constants were a median 2% above those of a method in VASP, whose static constant erred by about 25% against measured oxides. That one was 1.6 to 1.8 times too high for five of nine films with much La or Zr, and only 0.4 to 0.6 of the four highest measured constants, those of Nb₂O₅, SrTa₂O₆, LaLuO₃ and a bismuth borate.", "electronic_dielectric_constant": 4.31, "static_dielectric_constant": 21.1, "mean_born_charges_e": {"Hf": 4.81, "La": 4.23, "O": -2.5, "Sc": 3.78}}, "notes_on_the_results": {"remarks": ["1 of the 6 melts showed Bragg peaks at first, and ended amorphous only when cooled again, faster."]}, "run_times": ["r²SCAN+rVV10 relaxation, perturbation theory with a field and Allen–Feldman sums in our DFT code (97 atoms): 690 s on 16 vCPUs (AMD EPYC)."]}